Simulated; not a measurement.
{"formula": "Cs4CaNi3F12", "space_group": "R-3m", "property": "dielectric response", "method": {"name": "r²SCAN+U (U = 2.4 eV on Ni) finite displacements for the vibrations and the Born charges, by forces and Berry phases, and HSE06 perturbation theory for the electronic permittivity, at 0 K, in its magnetic order", "program": "dft", "known_error": "In our tests of this method on magnetic insulators in which HSE06 gave a value, most of them with a U, the electronic permittivity was typically 5% from the measured one (12 crystals, whose mean errors reached 10%), and the static one typically 7% (15, many measured at room temperature, whose mean errors reached 21%)."}, "notes": ["Perturbation theory here doesn't take r²SCAN with spin, so the electronic permittivity is HSE06's, on the same structure.", "The indices and the reflectance, at normal incidence, hold well below the gap and above the vibrations, and the polarisability is by Clausius and Mossotti's relation. A single permittivity is a mean over directions, and the single index and the reflectance follow from the mean electronic permittivity. The principal indices are listed lowest first, and the birefringence is their spread.", "Tensors have x along a and y in the plane of a and b, and a Born tensor is that of the atom at its site's listed position, with a row for each direction of the field. An element's sites are numbered in the structure's order.", "The listed frequencies are harmonic, at Γ and transverse, with each degenerate set given once. Stability away from Γ wasn't calculated.", "The remaining notes are on the crystal's structure and ground state.", "In our tests on five chlorides and bromides, the gap in r²SCAN with a U was up to 1.5 eV too narrow. We have tested no fluoride, whose gap may be several eV too narrow.", "r²SCAN+U can choose the wrong magnetic order, or give one to a crystal that really has none."], "caution": "The crystal's structure or ground state is in some doubt; see the notes after the results.", "structure": {"cell": {"a": 6.222, "c": 30.075}, "sites": [["Cs", "6c", 0, 0, 0.1307], ["Cs", "6c", 0, 0, 0.285], ["Ca", "3a", 0, 0, 0], ["Ni", "3b", 0, 0, 0.5], ["Ni", "6c", 0, 0, 0.4102], ["F", "18h", 0.1414, 0.8586, 0.4564], ["F", "18h", 0.1583, 0.8417, 0.6248]], "relaxed_in": "r²SCAN+U (U = 2.4 eV on Ni)", "starting_structure": "a calculated one from the Materials Cloud three-dimensional crystals database, as copied in the data set Massive Atomic Diversity"}, "values": {"static_permittivity": 6.41, "electronic_permittivity": 2.34, "ionic_permittivity": 4.07, "refractive_index": 1.53, "principal_refractive_indices": [1.525, 1.525, 1.536], "birefringence": 0.011, "reflectance_below_the_gap": 0.044, "electronic_polarisability_Å3_per_formula_unit": 24.7, "static_permittivity_tensor": [[6.09, 0, 0], [0, 6.09, 0], [0, 0, 7.06]], "electronic_permittivity_tensor": [[2.33, 0, 0], [0, 2.33, 0], [0, 0, 2.36]], "born_charges_e": [{"site": "Cs1", "mean": 1.36, "tensor": [[1.43, 0, 0], [0, 1.43, 0], [0, 0, 1.23]]}, {"site": "Cs2", "mean": 1.38, "tensor": [[1.38, 0, 0], [0, 1.38, 0], [0, 0, 1.37]]}, {"site": "Ca", "mean": 2.55, "tensor": [[2.56, 0, 0], [0, 2.56, 0], [0, 0, 2.51]]}, {"site": "Ni1", "mean": 1.94, "tensor": [[1.72, 0, 0], [0, 1.72, 0], [0, 0, 2.37]]}, {"site": "Ni2", "mean": 2.06, "tensor": [[1.95, 0, 0], [0, 1.95, 0], [0, 0, 2.26]]}, {"site": "F1", "mean": -1.13, "tensor": [[-1.17, 0.16, 0.03], [0.16, -0.98, -0.02], [0.02, -0.01, -1.24]]}, {"site": "F2", "mean": -1.22, "tensor": [[-1.34, 0.19, -0.27], [0.19, -1.12, 0.16], [-0.29, 0.17, -1.19]]}], "infrared_active_frequencies_cm-1": [62, 68, 84, 103, 113, 169, 187, 205, 233, 236, 259, 279, 282, 341, 379, 392, 434, 466], "permittivity_that_each_adds": [0.09, 0.22, 0.59, 1.18, 0.0, 0.01, 0.01, 0.4, 0.39, 0.23, 0.09, 0.0, 0.01, 0.31, 0.01, 0.49, 0.03, 0.01], "other_optical_frequencies_cm-1": [64, 64, 72, 77, 108, 112, 143, 150, 159, 171, 181, 211, 235, 241, 257, 331, 379, 384, 433, 480], "highest_polar_longitudinal_frequency_cm-1": 478}, "ground_state": {"method": "r²SCAN+U", "program": "dft", "energy_above_hull_meV_per_atom": 0, "magnetic_order": "ferromagnetic", "kind_of_order_is_decided_in_this_method": false}, "notes_on_the_results": {"notes": ["Of the 4.07 that the ions add to the mean permittivity, 1.18 comes from the vibration at 103 cm⁻¹ (kinetic energy 47% Cs, 28% F and 22% Ni), 0.59 from that at 84 cm⁻¹ (53% Cs, 23% F and 20% Ni) and 0.49 from that at 392 cm⁻¹ (70% F and 28% Ni). The lowest vibration that adds 0.1 or more is at 68 cm⁻¹ (91% Cs), and adds 0.22. The polar vibrations' mean frequency, weighted by what each adds and taken over inverse squares, is 121 cm⁻¹. That leaves out those under 68 cm⁻¹, which together add only 0.09.", "The lowest optical vibration's kinetic energy is 85% Cs, and the highest one's 93% F.", "The structure's symmetry forbids piezoelectricity.", "For comparison, the crystal was relaxed again and calculated wholly in PBEsol, with a U of 6.2 eV on Ni. Its volume there is 1.2% smaller. Its gap on the k-mesh is then 5.32 eV. That gives a mean electronic permittivity of 2.53 and a static one of 7.50, with the lowest vibration at 57 cm⁻¹. That relaxation, and any run in PBEsol with phonons or Berry phases, count in this record's times, but not in its values.", "The remaining notes are on the crystal's structure and ground state.", "The magnetic order is undecided, since the lowest states are too close to rank with confidence."]}, "run_times": {"this_property": ["r²SCAN+U finite-difference Γ-point phonons with their ground state (20 atoms, 32 k-points, spin-polarised): 2.7 min on 16 vCPUs (AMD EPYC).", "r²SCAN+U single point with Berry-phase polarisation (20 atoms, 4×4×4 k-mesh, spin-polarised): 18 s on 4 vCPUs (AMD EPYC).", "r²SCAN+U single point with Berry-phase polarisation, 16 runs (20 atoms, 4×4×4 k-mesh, spin-polarised): 13 to 30 s each on 16 vCPUs (AMD EPYC), summing to 5.8 min.", "HSE06 single point (20 atoms, 16 k-points, spin-polarised): 27 s on 16 vCPUs (AMD EPYC).", "HSE06 DFPT permittivity and Born charges with their ground state (20 atoms, 16 k-points, further k-points of its own for the field's response, spin-polarised): 3.1 min on 32 vCPUs (AMD EPYC).", "PBEsol+U single point, 2 runs (20 atoms, spin-polarised): 12 s (32 k-points) and 23 s (108 k-points) on 4 vCPUs (AMD EPYC).", "PBEsol+U relaxation (20 atoms, 32 k-points, spin-polarised, 6 steps): 12 s on 16 vCPUs (AMD EPYC).", "PBEsol+U single point with band energies, 2 runs (20 atoms, 108 k-points, spin-polarised): 13 s (bands at 32 k-points) and 20 s (bands at 40 k-points) on 16 vCPUs (AMD EPYC).", "PBEsol+U DFPT Γ-point phonons, permittivity and Born charges with their ground state (20 atoms, 32 k-points, further k-points of its own for the field's response, spin-polarised): 93 s on 16 vCPUs (AMD EPYC).", "Together these used 4.7 vCPU-hours."]}}